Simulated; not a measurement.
{"formula": "NaS2", "space_group": "I-42d", "property": "phonon spectrum", "method": {"name": "harmonic phonons by finite displacements in r²SCAN", "program": "The DFT code for the forces and phonopy 4.13 for the interpolation, with our own scripts for the force constants and sums", "known_error": "In our tests of r²SCAN on insulators without moments, the highest optical frequency at Γ, without any longitudinal shift, was typically 1.3% from the measured one (91 crystals) and the entropy at 298 K 1.2% (62), with nine in ten within about 6 and 4%, but one soft polar mode was 30% too low."}, "notes": ["The force constants are from frozen waves at 4 distinct wavevectors, on a superlattice that is at least 17 Å across.", "The LO–TO splitting is from Born charges and ε∞ found by perturbation theory with r²SCAN.", "The sums over the modes are given whether or not the crystal survives to each temperature, and leave out anharmonicity and thermal expansion.", "An instability between the calculated wavevectors could be missed, as could a weak one to a uniform strain.", "The Debye temperature is that of a Debye spectrum with the same mean frequency, and can lie far from the usual one, which rests on the sound waves.", "The dispersion's lines are in the reciprocal axes of the conventional cell, and run from Γ up to the wave that doubles the primitive cell. A point with * is interpolated, which is least sure for the lowest branches, and can make a real mode imaginary. At ζ = 0 the longitudinal modes have their shift for that direction.", "Wavevectors q are in the reciprocal axes of the conventional cell.", "The remaining notes are on the crystal's structure and ground state.", "The gap in r²SCAN is typically 20 to 30% too narrow, by our tests."], "values": {"has_imaginary_modes": false, "highest_frequency_cm-1": 473, "optical_frequencies_at_gamma_cm-1": [44, 56, 63, 63, 64, 74, 74, 74, 78, 79, 81, 81, 89, 96, 96, 98, 99, 102, 102, 103, 103, 112, 121, 124, 124, 129, 130, 132, 133, 136, 138, 138, 141, 153, 153, 166, 166, 174, 177, 178, 180, 185, 185, 191, 195, 195, 196, 208, 208, 216, 217, 222, 222, 248, 249, 249, 256, 436, 436, 437, 438, 454, 455, 455, 455, 465, 468, 468, 473], "frequencies_at_zone_boundary_cm-1": {"q = (1/2, 0, 1/2)": [36, 42, 44, 48, 57, 61, 64, 70, 71, 72, 77, 77, 83, 83, 88, 92, 93, 93, 96, 99, 101, 102, 107, 108, 114, 115, 118, 126, 126, 127, 129, 132, 136, 138, 144, 146, 148, 152, 154, 160, 166, 172, 175, 181, 192, 194, 196, 199, 202, 204, 207, 210, 220, 221, 227, 227, 246, 248, 251, 253, 436, 436, 436, 437, 452, 454, 457, 457, 467, 467, 470, 472], "q = (1/2, 1/2, 0)": [38, 38, 53, 53, 59, 59, 64, 64, 75, 75, 79, 79, 84, 84, 88, 88, 93, 93, 99, 99, 104, 104, 113, 113, 117, 117, 120, 120, 123, 123, 128, 128, 131, 131, 137, 137, 148, 148, 160, 160, 166, 166, 172, 172, 198, 198, 200, 200, 205, 205, 210, 210, 224, 224, 229, 229, 248, 248, 248, 248, 436, 436, 437, 437, 452, 452, 459, 459, 468, 468, 469, 469], "q = (0, 0, 1)": [48, 48, 51, 51, 61, 61, 66, 66, 76, 76, 77, 77, 82, 82, 89, 89, 93, 93, 97, 97, 98, 98, 107, 107, 108, 108, 120, 120, 129, 129, 138, 138, 142, 142, 143, 143, 148, 148, 169, 169, 171, 171, 175, 175, 189, 189, 199, 199, 202, 202, 207, 207, 218, 218, 223, 223, 248, 248, 254, 254, 436, 436, 437, 437, 452, 452, 456, 456, 469, 469, 470, 470]}, "dispersion_cm-1": {"(ζ, 0, 0)": {"ζ = 0": [0, 0, 0, 44, 56, 63, 64, 64, 74, 74, 74, 78, 79, 81, 83, 89, 96, 98, 98, 99, 102, 102, 103, 109, 112, 121, 124, 124, 129, 130, 132, 133, 136, 138, 139, 141, 153, 154, 166, 170, 174, 177, 178, 180, 185, 187, 191, 195, 196, 204, 208, 209, 216, 217, 222, 229, 248, 249, 253, 256, 436, 436, 437, 438, 454, 455, 455, 459, 465, 468, 470, 473], "ζ = 1/2*": [32, 37, 50, 53, 59, 59, 61, 65, 70, 72, 72, 83, 83, 86, 86, 88, 91, 97, 98, 99, 101, 104, 106, 110, 112, 117, 120, 124, 126, 127, 131, 133, 136, 138, 141, 146, 150, 151, 153, 162, 166, 173, 174, 180, 192, 193, 197, 200, 201, 203, 206, 211, 220, 222, 226, 228, 246, 249, 250, 253, 436, 436, 436, 437, 452, 453, 457, 458, 467, 469, 469, 471], "ζ = 1": [48, 48, 51, 51, 61, 61, 66, 66, 76, 76, 77, 77, 82, 82, 89, 89, 93, 93, 97, 97, 98, 98, 107, 107, 108, 108, 120, 120, 129, 129, 138, 138, 142, 142, 143, 143, 148, 148, 169, 169, 171, 171, 175, 175, 189, 189, 199, 199, 202, 202, 207, 207, 218, 218, 223, 223, 248, 248, 254, 254, 436, 436, 437, 437, 452, 452, 456, 456, 469, 469, 470, 470]}, "(ζ, ζ, 0)": {"ζ = 0": [0, 0, 0, 44, 56, 63, 64, 64, 74, 74, 74, 78, 79, 81, 83, 89, 96, 98, 98, 99, 102, 102, 103, 109, 112, 121, 124, 124, 129, 130, 132, 133, 136, 138, 139, 141, 153, 154, 166, 170, 174, 177, 178, 180, 185, 187, 191, 195, 196, 204, 208, 209, 216, 217, 222, 229, 248, 249, 253, 256, 436, 436, 437, 438, 454, 455, 455, 459, 465, 468, 470, 473], "ζ = 1/4*": [25, 26, 45, 50, 57, 58, 64, 67, 68, 71, 75, 80, 81, 83, 85, 88, 93, 97, 97, 100, 103, 106, 108, 110, 115, 116, 120, 123, 126, 129, 132, 134, 136, 137, 139, 140, 146, 153, 158, 165, 167, 169, 173, 180, 189, 196, 197, 199, 201, 205, 207, 212, 220, 223, 224, 227, 246, 249, 251, 253, 436, 436, 437, 437, 453, 453, 457, 459, 466, 469, 469, 472], "ζ = 1/2": [38, 38, 53, 53, 59, 59, 64, 64, 75, 75, 79, 79, 84, 84, 88, 88, 93, 93, 99, 99, 104, 104, 113, 113, 117, 117, 120, 120, 123, 123, 128, 128, 131, 131, 137, 137, 148, 148, 160, 160, 166, 166, 172, 172, 198, 198, 200, 200, 205, 205, 210, 210, 224, 224, 229, 229, 248, 248, 248, 248, 436, 436, 437, 437, 452, 452, 459, 459, 468, 468, 469, 469]}, "(0, 0, ζ)": {"ζ = 0": [0, 0, 0, 50, 56, 63, 63, 64, 74, 74, 75, 78, 79, 81, 81, 89, 96, 96, 99, 100, 102, 102, 103, 103, 112, 121, 124, 124, 129, 130, 132, 136, 138, 138, 141, 153, 153, 156, 166, 166, 174, 177, 178, 180, 185, 185, 195, 195, 196, 208, 208, 208, 216, 217, 222, 222, 249, 249, 256, 256, 436, 436, 437, 438, 455, 455, 455, 456, 465, 468, 468, 473], "ζ = 1/2*": [27, 27, 53, 55, 57, 57, 62, 71, 71, 73, 73, 75, 81, 81, 88, 92, 92, 93, 94, 97, 97, 102, 106, 106, 114, 117, 119, 129, 130, 130, 131, 131, 138, 141, 141, 151, 151, 151, 167, 167, 171, 172, 181, 181, 186, 188, 192, 197, 197, 207, 208, 208, 217, 218, 223, 223, 249, 249, 255, 255, 436, 436, 437, 437, 453, 453, 456, 456, 466, 468, 468, 472], "ζ = 1": [48, 48, 51, 51, 61, 61, 66, 66, 76, 76, 77, 77, 82, 82, 89, 89, 93, 93, 97, 97, 98, 98, 107, 107, 108, 108, 120, 120, 129, 129, 138, 138, 142, 142, 143, 143, 148, 148, 169, 169, 171, 171, 175, 175, 189, 189, 199, 199, 202, 202, 207, 207, 218, 218, 223, 223, 248, 248, 254, 254, 436, 436, 437, 437, 452, 452, 456, 456, 469, 469, 470, 470]}}, "density_of_states": {"bin_width_cm-1": 25, "percent_of_modes": [0, 4, 10, 14, 11, 12, 8, 7, 10, 5, 2, 0, 0, 0, 0, 0, 0, 6, 11]}, "mean_frequency_cm-1": 190, "mean_frequency_by_element_cm-1": {"Na": 136, "S": 217}, "debye_temperature_of_the_mean_frequency_K": 364, "widest_gap_cm-1": 180, "branch_groups": [{"branches": 56, "range_cm-1": [0, 229], "kinetic_energy_percent": {"S": 58, "Na": 42}}, {"branches": 4, "range_cm-1": [246, 256], "kinetic_energy_percent": {"S": 95}}, {"branches": 4, "range_cm-1": [436, 438], "kinetic_energy_percent": {"S": 100}}, {"branches": 8, "range_cm-1": [451, 473], "kinetic_energy_percent": {"S": 100}}], "zero_point_energy_meV_per_atom": 35.3, "vibrational_free_energy_meV_per_atom": {"50 K": 35, "100 K": 30, "200 K": 10, "298 K": -20, "600 K": -154, "1000 K": -391}, "vibrational_entropy_J_per_K_mol_atoms": {"50 K": 4.4, "100 K": 12.5, "200 K": 25.1, "298 K": 33.8, "600 K": 50.4, "1000 K": 62.9}, "isochoric_heat_capacity_J_per_K_mol_atoms": {"50 K": 8.0, "100 K": 15.2, "200 K": 20.8, "298 K": 22.8, "600 K": 24.3, "1000 K": 24.7}, "isochoric_specific_heat_at_298_K_J_per_g_K": 0.784, "mean_on_site_force_constant_N_per_m": {"Na": 28, "S": 130}, "rms_displacement_along_one_axis_at_298_K_Å": {"Na": 0.184, "S": 0.154}, "rms_displacement_along_one_axis_at_0_K_Å": {"Na": 0.081, "S": 0.064}, "rms_displacement_by_axis_at_298_K_Å": {"Na": {"c": 0.191, "perpendicular to c": 0.18}, "S": {"c": 0.156, "perpendicular to c": 0.153}}}, "measured": ["The measured highest Raman-active phonon that isn't an LO mode is 482 cm⁻¹, by Raman spectroscopy, on a powder (Zhang, thesis, 2019).", "A measured frequency includes anharmonicity, which a harmonic one leaves out, and a mode that the measurement doesn't see can lie higher.", "Measured: heat capacity 25.37 J/(K·mol of atoms) (298.15 K).", "Measured: heat capacity 152.2 J/(mol K) for Na2S4 (298.15 K).", "Measured: standard entropy 20 cal/(mol K) (298 K).", "Measured: standard entropy 20 cal/(mol K), or 27.9 J/(K·mol of atoms) (298 K)."], "structure": {"cell": {"a": 9.622, "c": 11.714}, "sites": [["Na", "8c", 0, 0, 0.1747], ["Na", "8d", 0.2708, 0.25, 0.125], ["S", "16e", 0.0325, 0.2531, 0.2968], ["S", "16e", 0.1171, 0.6468, 0.6483]], "relaxed_in": "r²SCAN", "starting_structure": "a measured one from the Crystallography Open Database"}, "ground_state": {"method": "r²SCAN", "program": "dft", "energy_above_hull_meV_per_atom": 0, "magnetic_order": "none"}, "notes_on_the_results": {"notes": ["The optical frequencies at Γ are without the shift of the longitudinal modes, which takes none above the highest.", "The zone's boundary is listed only where a wave doubles the cell. The softest mode there has 53% of its kinetic energy on S and 47% on Na. Na moves furthest."]}, "run_times": {"this_property": ["r²SCAN single point (24 atoms, 4×4×4 k-mesh): 31 s on 4 vCPUs (AMD EPYC).", "r²SCAN single point, 84 runs: from 15 s (24 atoms, 4×4×4 k-mesh) to 1.8 min (48 atoms, 32 k-points) on 16 vCPUs, summing to 46 min.", "r²SCAN DFPT permittivity and Born charges with their ground state (24 atoms, 3×3×3 k-mesh, further k-points of its own for the field's response): 29 s on 4 vCPUs (Intel Xeon 6975P-C).", "phonopy, phonon spectrum and thermal properties from given force constants (24 atoms): 8 s on 4 vCPUs (Intel Xeon).", "phonopy, phonon density of states from given force constants (24 atoms): 3 s on 4 vCPUs (Intel Xeon).", "phonopy, phonon dispersion from given force constants (24 atoms): 2 s on 4 vCPUs (Intel Xeon).", "Together these used 12 vCPU-hours."]}}